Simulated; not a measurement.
{"formula": "NaAl(AsO4)F", "space_group": "C2/c", "property": "elastic stiffness", "method": {"name": "r²SCAN, from the stresses under strains of about 1% with the atoms relaxed, at 0 K", "program": "dft", "known_error": "In our tests of r²SCAN on semiconductors and insulators without moments, the bulk modulus was typically 6% from the measured one (167 crystals), and the shear modulus 4%, mostly too high (57)."}, "notes": ["The constants are the independent ones, in Voigt's notation, with x along a and y in the plane of a and b.", "The first three moduli are a polycrystal's, as Hill's means of Reuss's and Voigt's bounds, and they give the sound speeds and the Debye temperature. The hydrostatic bulk modulus is a single crystal's, in the limit of zero pressure. The minimum conductivity is Cahill's estimate of what vibrations alone would carry in the same solid fully disordered, at high temperature, and isn't the crystal's.", "An elastically stable crystal can still have unstable vibrations.", "The remaining notes are on the crystal's structure and ground state.", "The gap in r²SCAN is typically 20 to 30% too narrow, by our tests."], "values": {"bulk_modulus_GPa": 106, "shear_modulus_GPa": 64.6, "young_modulus_GPa": 161, "poisson_ratio": 0.25, "elastically_stable": true, "elastic_constants_GPa": {"C11": 161, "C12": 63.2, "C13": 57.1, "C22": 259, "C23": 61.6, "C33": 195, "C44": 43.9, "C55": 84.1, "C66": 70.9, "C15": 29.1, "C25": 4.2, "C35": 0.4, "C46": 15.0}, "density_g_per_cm3": 3.91, "hydrostatic_bulk_modulus_GPa": 102, "bulk_modulus_bounds_GPa": [102, 109], "shear_modulus_bounds_GPa": [60.5, 68.7], "universal_anisotropy_index": 0.74, "bulk_over_shear_modulus": 1.63, "young_moduli_along_x_y_z_GPa": [127, 225, 167], "linear_compressibilities_along_x_y_z_per_TPa": [4.6, 2.02, 3.14], "longitudinal_sound_speed_km_per_s": 7.01, "transverse_sound_speed_km_per_s": 4.07, "mean_sound_speed_km_per_s": 4.51, "debye_temperature_K": 603, "minimum_lattice_thermal_conductivity_W_per_m_K": 1.7}, "measured": ["Measured: density 3.92 g/cm³ (durangite, monoclinic, calculated from X-ray cell).", "Measured: density 3.9 g/cm³ (durangite, single crystal, approximate, from specific gravity)."], "structure": {"cell": {"a": 6.575, "b": 8.5, "c": 7.009, "beta": 115.5}, "sites": [["Na", "4e", 0, 0.3288, 0.25], ["Al", "4a", 0, 0, 0], ["As", "4e", 0, 0.6857, 0.25], ["O", "8f", 0.1025, 0.2028, 0.6115], ["O", "8f", 0.1994, 0.4361, 0.9157], ["F", "4e", 0, 0.066, 0.25]], "relaxed_in": "r²SCAN", "starting_structure": "a measured one from the Crystallography Open Database"}, "ground_state": {"method": "r²SCAN", "program": "dft", "energy_above_hull_meV_per_atom": 0, "magnetic_order": "none"}, "run_times": {"this_property": ["r²SCAN relaxation in a fixed cell for the elastic constants, 9 runs (16 atoms, 120 k-points): from 7 s (2 steps) to 23 s (6 steps) on 16 vCPUs (AMD EPYC), summing to 2.5 min."]}}